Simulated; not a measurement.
{"formula": "Ba4SrAg", "space_group": "P2_1/m", "property": "magnetic moments under pressure", "method": {"name": "r²SCAN, from cells of slightly less and more volume with the shape and atoms relaxed, at 0 K", "program": "dft", "known_error": "In our tests of r²SCAN on three strongly magnetic metals, the net moment's fall with pressure was within 12% of the measured one in two of them, but three times too small in YFe₂, and in 29 crystals whose d ln m/d ln V was 1 or more, another meta-GGA found no magnetic order in half, and typically differed by a factor of two in the rest."}, "notes": ["The remaining notes are on the crystal's structure and ground state.", "r²SCAN can give a metal moments that are too large, or that the real one lacks, and can choose the wrong order."], "caution": "Some of these results are doubtful; see the notes after them.", "values": {"log_moment_slope_with_log_volume": -0.04, "hydrostatic_bulk_modulus_GPa": 10.3}, "structure": {"cell": {"a": 7.199, "b": 8.712, "c": 10.761, "beta": 101.81}, "sites": [["Ba", "2e", 0.1161, 0.25, 0.0478], ["Ba", "2e", 0.7817, 0.25, 0.6598], ["Ba", "4f", 0.3466, 0.5129, 0.778], ["Sr", "2e", 0.217, 0.25, 0.4365], ["Ag", "2e", 0.6323, 0.25, 0.9589]], "relaxed_in": "r²SCAN", "starting_structure": "a calculated one from the Alexandria database"}, "ground_state": {"method": "r²SCAN", "program": "dft", "energy_above_hull_meV_per_atom": 40, "magnetic_order": "ferromagnetic", "kind_of_order_is_decided_in_this_method": false}, "notes_on_the_results": {"notes": ["With 2% less and more volume (steps of 0.02 in ln V), and the shape and atoms relaxed, in the same magnetic order, the pressure changes by +0.21 and −0.20 GPa, which is a bulk modulus of 10.3 GPa. Each 1% of volume changes a by 0.33%, b by 0.36% and c by 0.32%, and the angles too.", "The integral of the spin density's size, which is 0.49 μB per atom, changes by +0.07% when squeezed and by −0.09% when stretched, so d ln m/d ln V is −0.04. The net moment changes by +0.005 and −0.007 μB per formula unit.", "In this method a strain lowers the structure's energy, so it is mechanically unstable, and these results are for it with its symmetry kept.", "The remaining notes are on the crystal's structure and ground state.", "The magnetic order is undecided, since a rougher run with opposed spins, which are slight within the atomic spheres, ended near or below parallel spins and wasn't followed up."]}, "run_times": {"this_property": ["r²SCAN relaxation in a fixed cell, 7 runs (12 atoms, 144 k-points, spin-polarised): from 2.8 min (3 steps) to 7.6 min (4 steps) on 16 vCPUs (Intel Xeon), summing to 29 min."]}}